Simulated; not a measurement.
{"formula": "NaAgZnF4", "space_group": "Imma", "property": "point defect", "of": {"defect": "interstitial F"}, "method": {"name": "HSE06 supercell at one k-point, with the atoms held where r²SCAN left them after a search in PBEsol, and corrected for its size", "program": "VASP 6.6.1, with our DFT code for the band gap and the permittivities, and pydefect 0.10.1 for the correction", "known_error": "This sort of defect wasn't checked systematically, but donors' levels deeper than 0.1 eV were 0.3 eV from measured ones on average, and anion vacancies' 0.5 eV; it binds localised holes less deeply than our study in r²SCAN, by up to 2 eV in the widest gaps."}, "notes": ["Charges from +1 to −1 were calculated, in a supercell of 84 atoms whose images lie 11.3 Å apart. There, at one mean-value k-point, away from Γ, VASP relaxed nine defect structures with PBEsol, and then, with r²SCAN, the best at each charge that the defect held. A relaxation stops, often at its first step in the second functional, once it is predicted to gain under 4 meV more in the first or 8 meV in the second, and that gain is counted. One that runs out of steps may have up to 50 meV left. The size correction (after Kumagai and Oba) uses a static permittivity of 5.4 to 6.9 by axis.", "Each charge's spin was chosen at a k-point that splits degenerate levels, and in PBEsol unless another came close there, so a higher one may be the true one. Only its likeliest places were calculated, so a lower one may have been missed. Only the nearest neighbours are listed, so longer bonds may be left out.", "The remaining notes are on the crystal's structure and ground state.", "r²SCAN puts Cu's and Ag's filled d levels too high, so such a compound's gap is typically 1 to 2 eV too narrow, and can close."], "caution": "Some of these results are doubtful; see the notes after them.", "values": {"host_band_gap_eV": 3.78, "stable_charges": null, "transition_levels": [{"charges": "0/-1", "above_valence_band_eV": 1.66, "below_conduction_band_eV": 2.11}]}, "structure": {"cell": {"a": 6.292, "b": 6.698, "c": 9.392}, "sites": [["Na", "4a", 0, 0, 0], ["Ag", "4e", 0, 0.25, 0.6296], ["Zn", "4c", 0.25, 0.25, 0.25], ["F", "8h", 0, 0.0468, 0.244], ["F", "8i", 0.2338, 0.25, 0.0404]], "relaxed_in": "r²SCAN", "starting_structure": "a calculated one from the Alexandria database"}, "ground_state": {"method": "r²SCAN", "program": "our DFT code", "energy_above_hull_meV_per_atom": 48, "magnetic_order": "none"}, "notes_on_the_results": {"notes": ["VASP then ran HSE06 on two of the defect's structures and on the perfect cell, with the atoms held. Those are the states that were stable in r²SCAN or might become so, and the hybrid hasn't tested any other charge. The valence-band top is the perfect cell's highest level, moved by r²SCAN's step from its k-point to the true top, and the gap of 3.8 eV is HSE06's by our DFT code.", "The study in r²SCAN has these doubts. A separate search, for the crystal's doping limits, found this defect lower, with a formation energy at the valence-band top of −0.62 eV at a charge of +1. So which charges are stable isn't settled, nor is any level or energy that this undercuts. By this method a hole also traps itself in the perfect crystal, by 1.15 eV, so no more than the rest of its depth binds it to the defect. The hybrid ran only on its structures, so a level beside a charge of +1 isn't settled here either.", "As the Fermi level rises through the gap, the defect's charge seems to go from 0 to −1. (0/−1) lies 1.66 eV above the valence-band top and 2.11 eV below the conduction-band bottom. No positive state was found to be stable in the gap (but no starting structure put a second hole into the first one's distortion).", "Counting from the valence-band top, the study from r²SCAN's energies, in the same gap, has (0/−1) at 2.62 eV. That study's energy at a charge of 0 isn't plain r²SCAN's, whose self-interaction tends to spread a carrier. The trapped hole's energy is taken from its orbital, as calculated in the same structure without that carrier.", "At a charge of −1, it has 2 Ag at 2.18 to 2.28 Å, 2 Na at 2.26 Å and 3 F at 2.49 to 2.62 Å. At a charge of 0, with one unpaired electron and 55% of the atoms' spin on one Ag, it has 2 Ag at 2.05 to 2.29 Å, 2 Na at 2.32 Å and 1 F at 2.44 Å.", "At a charge of 0, HSE06 leaves a force of 0.9 eV/Å, net of any in the perfect cell, on an atom, so that state might gain up to some tenths of an eV by relaxing. With self-interaction taken out, the study in r²SCAN traps a hole 2.62 eV from the valence-band top, at a charge of 0. Methods can differ by half an eV or more on such a carrier, even on one structure.", "At a charge of +1, r²SCAN's own state would be stable. It is left out, since this method can't put a further hole's energy on the same footing as the trapped first one's, so the defect may well turn positive.", "HSE06 often makes so wide a gap too narrow, by a few tenths of an eV or, in the widest, by over 2 eV, so levels may lie further from one edge or both than is given, and one just inside the true gap may be missed."]}, "run_times": {"this_property": ["Our DFT code, r²SCAN single point (14 atoms, 48 k-points): 10 s on 4 vCPUs (Intel Xeon).", "Our DFT code, HSE06 single point with band energies (14 atoms, 48 k-points, bands at 1 k-point): 52 s on 16 vCPUs (Intel Xeon).", "Our DFT code, r²SCAN single point with band energies (14 atoms, 5×5×5 k-mesh, bands at 4 k-points): 16 s on 4 vCPUs (Intel Xeon).", "Our DFT code, r²SCAN DFPT Γ-point phonons, permittivity and Born charges with their ground state (14 atoms, 72 k-points, further k-points of its own for the field's response): 79 s on 16 vCPUs (Intel Xeon).", "pydefect, finite-size charge corrections, 19 runs: 1 to 3 s each on 4 vCPUs (AMD EPYC), summing to 34 s.", "Its runs, timed or not, include those on the perfect crystal, and the semilocal search for the defect's structures."]}}